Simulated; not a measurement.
{"formula": "Cs2PdSe8", "space_group": "I4_1/acd", "property": "relaxed structure and ground state", "method": {"name": "revPBE", "program": "dft", "in_general": "The crystal is relaxed with density functional theory in a plane-wave PAW code, using revPBE, a GGA functional, with spin. DFT starts from a learned potential's guess (PET-MAD or PET-OMat) where that lies near the starting structure, and from the starting structure too where the guess goes far. A few collinear magnetic orders are tried wherever a moment survives, and the relaxation keeps the starting symmetry unless such an order lowers it. All this is at 0 K, for perfectly ordered crystals, without zero-point energy, spin–orbit coupling, a Hubbard U or long-range dispersion forces."}, "values": {"volume_Å3_per_atom": 40.85, "density_g_per_cm3": 3.71, "formation_energy_eV_per_atom": -0.492, "band_gap_eV": 1.32, "least_direct_gap_eV": 1.32, "magnetic_order": "none"}, "structure": {"origin_choice": 2, "cell": {"a": 15.884, "c": 14.247}, "sites": [["Cs", "16f", 0.1165, 0.3665, 0.125], ["Pd", "8a", 0, 0.25, 0.375], ["Se", "32g", 0.0355, 0.0974, 0.8778], ["Se", "32g", 0.0787, 0.0086, 0.3345]], "relaxed_in": "revPBE", "starting_structure": "a calculated one from the Materials Project", "before_relaxation": {"space_group": "I4_1/acd", "origin_choice": 2, "cell": {"a": 15.221, "c": 13.165}, "sites": [["Cs", "16f", 0.1156, 0.3656, 0.125], ["Pd", "8a", 0, 0.25, 0.375], ["Se", "32g", 0.0289, 0.0917, 0.8841], ["Se", "32g", 0.0928, 0.0047, 0.3404]]}}, "notes_on_the_results": {"notes": ["Relaxed Cs₂PdSe₈: space group I4_1/acd, 44 atoms in the primitive cell, 40.85 Å³ per atom, 3.71 g/cm³", "Neighbours: Cs has 12 Se at 3.87 to 4.74 Å and 2 Pd at 4.42 Å [2 more Se at 5.26 Å]. Pd has 4 Se at 2.49 Å [PdSe₄ square]. Se1 has 1 Se at 2.38 Å, 1 Pd at 2.49 Å (Se–Se–Pd 114°) and 3 Cs (1 at 3.87, 1 at 3.89 and 1 at 4.31 Å). Se2 has 2 Se at 2.38 and 2.42 Å (109° apart) and 3 Cs (1 at 3.88, 1 at 4.63 and 1 at 4.74 Å).", "Formation energy: −0.492 eV per atom, from bcc Cs (space group Im-3m), fcc Pd (space group Fm-3m, ferromagnetic in revPBE, unlike the real metal) and trigonal Se (space group P3_121).", "Magnetism: no moments survive from a start with parallel spins.", "Band gap (revPBE): 1.32 eV, direct, at the zone-boundary point k = (1, 0, 0). Here k is in the reciprocal axes of the conventional cell."]}, "run_times": {"this_calculation": ["The learned potential PET-MAD, first guess at the structure, which DFT may not use (44 atoms): 11 s on 4 vCPUs (Intel Xeon).", "revPBE single point (44 atoms, 2×2×2 k-mesh, spin-polarised): 58 s on 4 vCPUs (AMD EPYC).", "revPBE relaxation, 3 runs (44 atoms): from 17 s (2×2×2 k-mesh, 2 steps) to 61 s (2×2×2 k-mesh, 10 steps) on 16 vCPUs, summing to 1.7 min.", "revPBE single point with band energies, 3 runs (44 atoms, 2×2×2 k-mesh): from 19 s (bands at 3 k-points) to 58 s (bands at 11 k-points) on 16 vCPUs (Intel Xeon), summing to 1.8 min.", "Together these used 60 vCPU-minutes."]}}